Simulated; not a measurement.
{"formula": "K2Mg2TeO6", "space_group": "C2/m", "property": "band gap", "method": {"name": "HSE06, without phonons or spin–orbit coupling, but for the values that name the coupling", "program": "dft", "known_error": "In our tests on crystals other than halides to which it gave 4 to 6 eV, HSE06 missed 14 measured band gaps by 0.4 eV on average, nearly always too narrow, and 28 edges of absorption by as much, either way."}, "notes": ["The change that spin–orbit coupling makes to the gap is from HSE06 made self-consistent with it.", "Coordinates of k are in the reciprocal axes of the conventional cell."], "structure": {"cell": {"a": 5.357, "b": 9.147, "c": 6.515, "beta": 107.88}, "sites": [["K", "4g", 0, 0.1745, 0], ["Mg", "4h", 0, 0.335, 0.5], ["Te", "2c", 0, 0, 0.5], ["O", "4i", 0.2445, 0, 0.3328], ["O", "8j", 0.2142, 0.1556, 0.6698]], "relaxed_in": "r²SCAN", "starting_structure": "a calculated one, made by putting other elements into a structure from the Materials Project or the Crystallography Open Database and relaxing it with the learned potential PET-OMat"}, "values": {"band_gap_eV": 4.96, "gap_type": "indirect", "valence_top_at": "zone-boundary point k = (0, 1, 0)", "conduction_bottom_at": "Γ", "least_direct_gap_eV": 5.27, "least_direct_gap_at": "Γ", "band_gap_with_spin_orbit_eV": 4.96, "least_direct_gap_with_spin_orbit_eV": 5.27}, "ground_state": {"method": "r²SCAN", "program": "dft", "energy_above_hull_meV_per_atom": 0, "band_gap_eV": 3.86, "band_gap_with_spin_orbit_eV": 3.86, "magnetic_order": "none"}, "run_times": {"this_property": ["HSE06 single point with band energies (11 atoms, 36 k-points, bands at 4 k-points): 10 s on 16 vCPUs (AMD EPYC).", "HSE06 single point (11 atoms, 24 k-points): 6 s on 16 vCPUs (AMD EPYC).", "HSE06+SOC single point (11 atoms, 24 k-points): 23 s on 16 vCPUs (AMD EPYC).", "Together these used 10 vCPU-minutes."]}}